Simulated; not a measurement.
{"formula": "VBr2·2H2O", "space_group": "C2/m", "property": "magnetic ground state among collinear orders", "method": {"name": "r²SCAN+U+rVV10 (U = 1 eV on V)", "program": "dft", "known_error": "On oxides and halides with a U in our tests, it told rightly whether a magnet has a net moment or is an antiferromagnet in 158 of 184, missed measured ordered moments by 0.3 μB on average, and gave an order to 10 of 11 that really have none. Its competing phases and elements may have used any of our builds. Put on one zero, their energies agreed within 0.13 meV per atom in nine of ten, but about one magnetic run in fifty ended in another state."}, "notes": ["The moments are spins alone, and a site's is that within a sphere whose radius is about 0.4 of its atom's shortest bond.", "In our tests on oxides, the gap in r²SCAN with a U missed measured ones by 0.5 eV on average, and was about as often too wide as too narrow."], "caution": "Some of these results are doubtful; see the notes after them.", "structure": {"cell": {"a": 7.553, "b": 8.934, "c": 3.749, "beta": 97.33}, "sites": [["V", "2a", 0, 0, 0], ["O", "4g", 0, 0.2363, 0], ["H", "8j", 0.0805, 0.3008, 0.1541], ["Br", "4i", 0.2497, 0, 0.5577]], "relaxed_in": "r²SCAN+U+rVV10 (U = 1 eV on V)", "starting_structure": "a calculated one from the Alexandria database"}, "values": {"magnetic_order": "antiferromagnetic", "kind_of_order_is_decided_in_this_method": true, "net_moment_μB_per_formula_unit": 0.0, "site_moments_μB": {"V": [2.24, -2.24]}, "list_of_orders": [{"order": "the ground state's order (spins opposed in all of the V–V pairs at 3.80 Å and none at 5.83 Å)", "energy_meV_per_magnetic_atom": -10.1}, {"order": "spins opposed in all of the V–V pairs at 3.80 Å and half at 5.83 Å", "energy_meV_per_magnetic_atom": -10.0}, {"order": "spins opposed in all of the V–V pairs at 3.80 Å and all at 5.83 Å", "energy_meV_per_magnetic_atom": -9.5}, {"order": "spins opposed in half of the V–V pairs at 3.80 Å and half at 5.83 Å", "energy_meV_per_magnetic_atom": -5.2}, {"order": "parallel spins", "energy_meV_per_magnetic_atom": 0}]}, "ground_state": {"method": "r²SCAN+U+rVV10", "program": "dft", "energy_above_hull_meV_per_atom": 0}, "notes_on_the_results": {"notes": ["By their coarse meshes of k-points, the list's energies can be several meV off.", "Spins are opposed in all of the V–V pairs at 3.75 Å. The spins form alternating (001) layers, 3.7 Å apart.", "This is the lowest state found from 12 collinear starts. The list's distances and energies, per V, are from rougher runs with fewer k-points, on the structure relaxed from parallel spins. With the two compared states relaxed and with the full k-points, this state lies 13.3 meV per V below parallel spins. The list leaves out further states, from −0.6 up."]}}